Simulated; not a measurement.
{"formula": "Pd13Au3", "space_group": "Amm2", "property": "plasma frequency and Fermi velocity", "method": {"name": "r²SCAN", "program": "The DFT code and BoltzTraP2 26.3.1", "known_error": "In our tests on 28 metals, its plasma frequencies missed the measured ones by 13% in the median and were mostly too high, most of all in the magnets Fe and FeSn, at 1.7 and 2.6 times the measured."}, "notes": ["The sums over the Fermi surface are at 300 K, without spin–orbit coupling. The plasma frequency is Drude's, unscreened. All electrons are taken to have one mean free path λ, which isn't calculated. Correlations that make electrons heavier are left out.", "These are the figures of the magnetic order that is given, and can change much with that order."], "caution": "Some of these results are doubtful; see the notes after them.", "values": {"plasma_frequency_eV": 4.79, "rms_fermi_velocity_1e5_m_per_s": 3.23, "resistivity_times_mean_free_path_1e-16_ohm_m2": 9.31, "lowest_plasma_frequency_eV": 4.56, "highest_plasma_frequency_eV": 4.99, "resistivity_times_mean_free_path_along_best_axis_1e-16_ohm_m2": 8.61, "resistivity_times_mean_free_path_along_worst_axis_1e-16_ohm_m2": 10.1, "spin_polarisation_of_current_percent": 16}, "structure": {"cell": {"a": 7.897, "b": 7.901, "c": 7.912}, "sites": [["Pd", "2a", 0, 0, 0], ["Pd", "2a", 0, 0, 0.4953], ["Pd", "2b", 0.5, 0, 0.0006], ["Pd", "4c", 0.2485, 0, 0.2468], ["Pd", "4d", 0, 0.2466, 0.2481], ["Pd", "4e", 0.5, 0.2479, 0.2471], ["Pd", "8f", 0.2478, 0.2488, 0.998], ["Au", "2b", 0.5, 0, 0.4948], ["Au", "4c", 0.248, 0, 0.7492]], "relaxed_in": "r²SCAN", "starting_structure": "a calculated one from the Alexandria database"}, "ground_state": {"method": "r²SCAN", "program": "dft", "energy_above_hull_meV_per_atom": 11, "magnetic_order": "ferromagnetic"}, "notes_on_the_results": {"notes": ["The plasma frequency is 4.99 eV along c, 4.80 along b and 4.56 along a, with a root mean square of 4.79.", "The resistivity times λ is 8.61 × 10⁻¹⁶ Ω m² along c, 9.30 along b and 10.1 along a, with a harmonic mean of 9.31.", "The mean plasma frequency is 3.64 eV for the majority spin and 3.10 eV for the minority spin, which add in squares. In these sums the two spins have 0.21 and 1.08 states per eV and atom, with root-mean-square velocities of 6.04 and 2.30 × 10⁵ m/s. With one relaxation time, the current's spin polarisation is 16%, in favour of the majority spin.", "A check of the slopes at some points suggests that the interpolation makes the plasma frequency about 4% too low.", "The remaining notes are on the crystal's structure and ground state.", "DFT often gives a metal weak moments that the real one lacks, so this one's may not be real."]}, "run_times": {"this_property": ["r²SCAN single point with band energies, 113 runs (16 atoms, 392 k-points, spin-polarised): from 95 s (bands at 160 k-points) to 5.4 min (bands at 249 k-points) on 16 vCPUs, summing to 6.2 h.", "BoltzTraP2, band interpolation and Boltzmann transport, 5 runs (16 atoms): from 12 s (46 bands, 62 irreducible k-points) to 66 s (48 bands, 2,448 irreducible k-points) on 4 vCPUs (AMD EPYC), summing to 2.5 min.", "BoltzTraP2, band interpolation and Boltzmann transport, 2 runs (16 atoms, 48 bands): 3.1 min (6,636 irreducible k-points) and 15 min (13,965 irreducible k-points) on 32 vCPUs (Intel Xeon).", "Together these used 108 vCPU-hours."]}}